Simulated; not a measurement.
{"formula": "GdCr4Al8", "space_group": "I4/mmm", "property": "magnetic moments under pressure", "method": {"name": "r²SCAN, from cells of slightly less and more volume with the shape and atoms relaxed, at 0 K", "program": "dft", "known_error": "In our tests of r²SCAN on three strongly magnetic metals, the net moment's fall with pressure was within 12% of the measured one in two of them, but three times too small in YFe₂, and in 29 crystals whose d ln m/d ln V was 1 or more, another meta-GGA found no magnetic order in half, and typically differed by a factor of two in the rest."}, "notes": ["The remaining notes are on the crystal's structure and ground state.", "r²SCAN puts the magnetic metals Cr, Fe and Co too low in energy beside many of their compounds, so one that has been made can seem unstable, most of all where that element is among its competing phases.", "r²SCAN can give a metal moments that are too large, or that the real one lacks, and can choose the wrong order."], "caution": "The crystal's structure or ground state is in some doubt; see the notes after the results.", "values": {"log_moment_slope_with_log_volume": 0.67, "hydrostatic_bulk_modulus_GPa": 95.9}, "structure": {"cell": {"a": 9.035, "c": 5.194}, "sites": [["Gd", "2a", 0, 0, 0], ["Cr", "8f", 0.25, 0.25, 0.25], ["Al", "8i", 0.3491, 0, 0], ["Al", "8j", 0.2742, 0.5, 0]], "relaxed_in": "r²SCAN", "starting_structure": "a calculated one from the Materials Project"}, "ground_state": {"method": "r²SCAN", "program": "dft", "energy_above_hull_meV_per_atom": 2, "magnetic_order": "antiferromagnetic"}, "notes_on_the_results": {"notes": ["With 2% less and more volume (steps of 0.02 in ln V), and the shape and atoms relaxed, in the same magnetic order, the pressure changes by +2.00 and −1.84 GPa, which is a bulk modulus of 95.9 GPa. Each 1% of volume changes a by 0.31% and c by 0.38%.", "The integral of the spin density's size, which is 1.70 μB per atom, changes by −1.37% when squeezed and by +1.31% when stretched, so d ln m/d ln V is 0.67.", "The remaining notes are on the crystal's structure and ground state.", "In its magnetic order, a distortion shifts atoms by up to 0.03 Å, which is averaged out in the structure that is given."]}, "run_times": {"this_property": ["r²SCAN relaxation in a fixed cell, 5 runs (26 atoms, 250 k-points, spin-polarised): from 43 s (1 step) to 93 s (3 steps) on 16 vCPUs (AMD EPYC), summing to 6.2 min."]}}